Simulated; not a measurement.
{"formula": "Ba3Nb2O2(PO4)4", "space_group": "P-1", "property": "Seebeck coefficient against doping and temperature", "of": {"carriers": "holes"}, "method": {"name": "Boltzmann equation at a constant relaxation time, on HSE06's bands with spin–orbit coupling, as our own script fitted them to its levels and r²SCAN's", "program": "The DFT code and BoltzTraP2 26.3.1", "known_error": "In our only tests with gaps over 1 eV in r²SCAN, on three oxides and TiCoSb, whose gaps reach 2.2 eV, it fell short of all 14 measured coefficients, typically by a third. Our checks add no k-points between the lines that a note describes, so a value can occasionally be off by several times what they show, above all where many bands cross near an edge, as in a supercell."}, "notes": ["Each mass is that of one parabolic band with as many holes and the same conductivity or Seebeck coefficient.", "The values without an axis are for grains of all orientations side by side. In so low a symmetry the axes are the conductivity's principal ones, which are found anew at each doping and temperature.", "While one sign of carrier conducts, the coefficient depends on how the relaxation time changes with energy, and not on its length. The second set of values has scattering in proportion to the density of states, which in doped crystals missed measurements by more, nearly always falling short, and sometimes had the wrong sign.", "The highest power factor is sought among the dopings of 10¹⁷ to 10²¹ per cm³ that give the coefficient the carriers' own sign, and leave the Fermi level within 0.5 eV of the gap.", "Doping only moves the Fermi level in the static crystal's bands, which is crude at 10²¹ per cm³. Phonon drag and polarons are left out, and whether the crystal can be so doped or so heated isn't calculated.", "The remaining notes are on the crystal's structure and ground state.", "In a wide-gap oxide of Ti, V, Nb, Ta, Mo or W, the gap in r²SCAN is typically 0 to 15% below the measured edge of absorption, by our tests."], "structure": {"cell": {"a": 4.943, "b": 8.986, "c": 9.564, "alpha": 87.42, "beta": 79.97, "gamma": 78.92}, "sites": [["Ba", "1a", 0, 0, 0], ["Ba", "2i", 0.5056, 0.7706, 0.4067], ["Nb", "2i", 0.2339, 0.6162, 0.7714], ["P", "2i", 0.2034, 0.6306, 0.1396], ["P", "2i", 0.3188, 0.1232, 0.2793], ["O", "2i", 0.034, 0.7525, 0.2406], ["O", "2i", 0.0462, 0.1871, 0.2169], ["O", "2i", 0.0652, 0.4902, 0.1396], ["O", "2i", 0.249, 0.0676, 0.4304], ["O", "2i", 0.232, 0.5691, 0.5956], ["O", "2i", 0.2558, 0.6919, 0.9878], ["O", "2i", 0.4677, 0.2608, 0.2865], ["O", "2i", 0.4881, 0.5718, 0.1913], ["O", "2i", 0.4935, 0.0011, 0.1797]], "relaxed_in": "r²SCAN", "starting_structure": "a measured one from the Crystallography Open Database"}, "values": {"net_doping_per_cm3": [1e+18, 1e+19, 1e+20, 1e+21], "seebeck_coefficient_microvolt_per_K": {"300 K": [640, 442, 248, 76], "600 K": [714, 516, 318, 127], "900 K": [758, 560, 362, 168]}, "seebeck_coefficient_with_scattering_by_density_of_states_microvolt_per_K": {"300 K": [583, 386, 194, 40], "600 K": [670, 472, 275, 89], "900 K": [717, 519, 321, 127]}, "seebeck_coefficient_by_axis_microvolt_per_K": {"best conducting": {"300 K": [636, 438, 251, 80], "600 K": [718, 520, 322, 129], "900 K": [758, 559, 361, 165]}, "second": {"300 K": [646, 447, 246, 68], "600 K": [705, 507, 309, 117], "900 K": [748, 550, 352, 158]}, "third": {"300 K": [637, 439, 246, 92], "600 K": [732, 533, 336, 152], "900 K": [792, 594, 397, 210]}}, "conductivity_over_relaxation_time_1e18_per_ohm_m_s": {"300 K": [0.0075, 0.075, 0.72, 5.1], "600 K": [0.0048, 0.048, 0.47, 3.7], "900 K": [0.0033, 0.033, 0.32, 2.7]}, "conductivity_over_relaxation_time_by_axis_1e18_per_ohm_m_s": {"best conducting": {"300 K": [0.01, 0.1, 1.0, 7.8], "600 K": [0.0069, 0.069, 0.67, 5.5], "900 K": [0.0048, 0.048, 0.47, 4.0]}, "second": {"300 K": [0.01, 0.099, 0.95, 6.0], "600 K": [0.0061, 0.06, 0.59, 4.4], "900 K": [0.004, 0.04, 0.39, 3.2]}, "third": {"300 K": [0.0021, 0.021, 0.2, 1.3], "600 K": [0.0014, 0.014, 0.14, 1.1], "900 K": [0.0011, 0.011, 0.11, 0.97]}}, "fermi_level_below_the_valence_band_top_eV": {"300 K": [-0.13, -0.07, -0.01, 0.08], "600 K": [-0.33, -0.21, -0.09, 0.05], "900 K": [-0.55, -0.37, -0.19, 0.01]}, "conductivity_mass_in_electron_masses": {"300 K": [3.8, 3.8, 3.9, 5.6], "600 K": [5.9, 5.9, 6.0, 7.7], "900 K": [8.6, 8.6, 8.7, 10]}, "seebeck_mass_in_electron_masses": {"300 K": [3.1, 3.1, 3.1, 2.6], "600 K": [2.8, 2.8, 2.7, 2.4], "900 K": [2.6, 2.6, 2.6, 2.4]}, "highest_power_factor_over_relaxation_time_1e10_W_per_m_K2_s": {"300 K": 5.2, "600 K": 7.0, "900 K": 7.8}, "doping_at_that_power_factor_per_cm3": {"300 K": 3e+20, "600 K": 5e+20, "900 K": 7e+20}, "seebeck_coefficient_at_that_power_factor_microvolt_per_K": {"300 K": 172, "600 K": 189, "900 K": 193}, "gap_of_these_bands_eV": 4.9}, "ground_state": {"method": "r²SCAN", "program": "dft", "energy_above_hull_meV_per_atom": 0, "magnetic_order": "none"}, "notes_on_the_results": {"notes": ["The bands are r²SCAN's, corrected by a fit to HSE06's own levels at 38 k-points. Near the edges the fit misses a point that is left out of it by about 2 meV, on average.", "The bands have a gap of 4.90 eV, against a gap of 3.71 eV in r²SCAN with spin–orbit coupling.", "Within 0.3 eV of their top, the valence bands have maxima at the zone-boundary point k = (0, 0.5, 0) (one valley), at a point near k = (0.2, 0.25, −0.21) (2 valleys, 0.22 eV lower) and at the zone-boundary point k = (0.5, 0.5, 0.5) (one valley, 0.27 eV lower). Here k is in the reciprocal axes of the conventional cell. Valleys with a barrier of under 15 meV between them count as one. Where two bands cross, the interpolation can make the crossing look like a valley.", "The sums count the calculated bands' states within 1.2 eV of the band edges, with BoltzTraP2's limit on the Fermi function's argument (fd._FD_XMAX) set to 60. For the second set, our script finds the mean squared velocity at each energy in bins of 0.005 meV, on up to eight randomly shifted k-meshes.", "BoltzTraP2 interpolated the bands from 660 k-points that symmetry leaves distinct, and misses further points near the edges by about 1 meV. The crystal's lattice planes lie up to 9.4 Å apart, so each k-point near a band edge was put on a line of 16 across the zone, at right angles to those planes. As a check, the sums were repeated with lines of half as many, and with a Fourier series that is smoother from one line to the next, each time with other random shifts. That changes the given tables of Seebeck coefficients and conductivities by 1% or less, with a coefficient's size taken as at least 86 μV/K and at most 500."]}, "run_times": {"this_property": ["r²SCAN+SOC single point with band energies, 3 runs (27 atoms, 24 k-points): from 25 s (bands at 8 k-points) to 72 s (bands at 50 k-points) on 16 vCPUs (AMD EPYC), summing to 2.7 min.", "Gaussian-process model of a hybrid's correction to the bands, 3 runs: 1 to 2 s each on 4 vCPUs (AMD EPYC), summing to 5 s.", "HSE06+SOC single point with band energies, 4 runs (27 atoms, 12 k-points, light settings): from 88 s (bands at 6 k-points) to 1.8 min (bands at 9 k-points) on 32 vCPUs (AMD EPYC), summing to 6.7 min.", "r²SCAN+SOC single point with band energies, 7 runs (27 atoms, 24 k-points): from 80 s (bands at 83 k-points) to 5.9 min (bands at 82 k-points) on 16 vCPUs (Intel Xeon), summing to 23 min.", "BoltzTraP2, band interpolation and Boltzmann transport, 3 runs (27 atoms, 18 bands): from 28 s to 28 s (both of those: 660 irreducible k-points) on 4 vCPUs (AMD EPYC), summing to 84 s.", "BoltzTraP2, band interpolation and search for valleys (27 atoms, 18 bands, 88 irreducible k-points): 3 s on 4 vCPUs (AMD EPYC).", "Together these used 10 vCPU-hours."]}}